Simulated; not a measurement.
{"material": "amorphous SiO₂/largely crystalline HfO₂ with an oxide layer of 50% Be and 50% Mg", "family": "dipole layers between amorphous silica and largely crystalline hafnia", "design": {"dopant": "Mg", "codopant": "Be", "share": 50}, "added_cations_1e14_per_cm2": {"Be": 3.63, "Mg": 3.63}, "method": "Learned potentials made this structure. NEP89 quenched the two films, and PET-MAD relaxed them, and then, with every mass set to 25 u, melted the middle of the stack at 5000 K, held it at 3200 K for 4.5 ps, cooled it to 1400 K in 9 ps and then to 100 K, and relaxed it. r²SCAN at 500 eV (PAW, Γ point, dipole correction) then relaxed it for up to 12 steps, towards 0.12 eV/Å. Atoms tagged 0 stayed where the potentials put them, and those tagged 2 moved as one body. The undoped stacks' and crystalline oxides' values were calculated beforehand in the DFT code, with the same PAW files. A threshold shift is the vacuum step of a blank, which is the same stack with a layer of HfO₂, less this stack's.", "check_against_measurements": "This method missed its check: for six elements, differences between mean shifts were 0.32 V off, where 0.25 was allowed and predicting no change gives 0.44. That supports a large change's direction, and not its size. The other quantities are unchecked. No measured shift was compared for Be.", "limits": "There is no silicon channel, gate metal or fixed charge, and the layer was put at the interface by hand. The potentials have no explicit long-range electrostatics. PET-MAD's energies favour large dipoles more than r²SCAN's do, so it probably exaggerates differences between layers. The slab's free faces can set its gap. The melt's height is fixed by an assumed volume for each oxide, which the added thickness mostly repeats.", "note": "This is one small glass. Its step scatters from glass to glass by 0.6 to 1.2 V, depending on the layer, so only the mean of many is a prediction. A state's shares are as the DFT code divides it among the atoms, and another division would give other shares.", "zero_of_the_shifts": "The blank only adds HfO₂ to HfO₂, which should shift nothing, yet its vacuum step lies 0.26 ± 0.05 V from that of the stack with no layer, for an unknown cause. So the zero of these shifts is unsure by about that much, and those from the blank were mostly more negative than the measured ones. This layer's mean shift is negative from the blank and positive from the stack with no layer, so the calculation doesn't show which way it moves a threshold.", "threshold_shift_of_all_cells_V": {"mean": -0.134, "standard_error": 0.073, "cells": 125, "mean_from_the_stack_with_no_layer": 0.137}, "r2SCAN": {"vacuum_step_hafnia_less_silica_eV": -1.331, "slab_gap_eV": 4.507, "highest_filled_state_shares": {"O": 0.95, "Si": 0.0, "Hf": 0.05, "Be": 0.0, "Mg": 0.0}, "lowest_empty_state_shares": {"O": 0.42, "Si": 0.01, "Hf": 0.56, "Be": 0.01, "Mg": 0.01}, "threshold_shift_V": -0.46, "largest_force_left_eV_per_angstrom": 0.098, "dopants": {"Be": {"effective_coordination_number": 3.2, "oxygen_bond_angstrom": 1.566, "share_of_its_oxygens_on_Si": 0.31, "share_of_its_oxygens_on_Hf": 0.77}, "Mg": {"effective_coordination_number": 4.05, "oxygen_bond_angstrom": 2.007, "share_of_its_oxygens_on_Si": 0.59, "share_of_its_oxygens_on_Hf": 0.59}}, "Si_O_Si_bridges": 40, "oxygens_on_one_Si": 16, "O_O_bonds": 0}, "structure_from_the_learned_potentials": {"cell_angstrom": [10.5, 10.5, 28.0], "elements": "O O Si O Si O Si O O O O Si O Si O O Si O O O O O O Si O O O O Si O O O Si Si Si O O Si O O Si O Si O O Si Si O O Si O Si Si O Si Si O O O O O O O O O O O Si O O Si Si Hf O O Hf O Hf Hf O O O O O O Hf O Hf O O O O O Hf Hf O Hf Hf O O Hf Hf O O Hf Hf Hf O O Hf O Hf O O O O O O Hf Hf O O O Hf O Hf O O O O O O O O O O O O Hf O O O Hf Hf O Be Be O O Be O Be Mg O Mg O O Mg Mg O", "tags": "1110001100010010101011111100111101111010010011000101000010111001101101012222221122122222112122221221112112112121112222121212112111211111211211211111111111111111", "positions_angstrom": [[6.975, 3.11, 10.829], [3.41, 5.918, 11.173], [0.696, 8.152, 11.361], [10.055, 2.446, 9.062], [4.059, 4.326, 6.112], [10.076, 6.903, 7.904], [5.311, 7.291, 13.377], [5.847, 1.866, 13.205], [9.13, 8.247, 6.026], [6.52, 6.773, 7.867], [8.006, 0.011, 5.958], [5.595, 9.322, 11.215], [5.602, 4.932, 6.046], [1.937, 6.441, 5.804], [1.185, 7.561, 9.885], [5.473, 0.71, 6.695], [4.829, 5.342, 11.342], [7.048, 4.171, 8.099], [7.178, 9.571, 11.615], [9.766, 10.467, 7.81], [8.982, 0.276, 10.213], [5.616, 8.164, 10.035], [5.01, 8.672, 12.606], [0.847, 2.436, 13.208], [4.918, 2.846, 9.139], [9.725, 8.722, 11.589], [3.003, 5.303, 5.266], [2.064, 6.485, 7.43], [1.624, 10.13, 13.183], [4.798, 3.784, 11.983], [4.424, 3.939, 15.407], [6.54, 7.357, 14.453], [3.913, 1.186, 6.539], [8.497, 9.319, 10.746], [6.236, 3.771, 9.468], [4.826, 0.138, 10.839], [1.18, 9.073, 19.098], [9.46, 9.825, 6.32], [5.688, 5.203, 9.975], [7.665, 1.368, 8.152], [1.809, 9.397, 6.062], [8.216, 8.083, 9.703], [6.841, 5.403, 7.044], [6.835, 9.361, 8.071], [1.664, 9.38, 11.748], [0.616, 3.229, 10.056], [6.793, 7.977, 8.926], [0.389, 10.054, 5.537], [3.007, 0.001, 5.829], [3.158, 2.882, 15.35], [3.948, 2.685, 5.82], [3.417, 2.952, 8.506], [1.074, 7.456, 8.265], [0.328, 6.162, 5.499], [9.141, 1.09, 8.826], [9.542, 6.713, 6.377], [10.088, 2.554, 16.611], [3.537, 4.511, 7.593], [2.259, 2.877, 13.977], [4.133, 1.493, 15.359], [2.183, 3.129, 9.509], [3.166, 1.264, 7.984], [1.465, 8.93, 7.625], [0.221, 4.738, 10.137], [5.86, 6.171, 12.329], [2.218, 7.992, 5.3], [0.576, 0.847, 13.372], [6.313, 3.202, 12.362], [8.254, 5.712, 6.264], [0.878, 2.671, 11.611], [6.946, 0.243, 7.201], [9.291, 3.1, 15.317], [9.796, 8.818, 22.296], [2.792, 2.32, 20.727], [8.041, 4.724, 22.723], [8.044, 0.91, 21.208], [9.79, 2.323, 20.725], [4.543, 0.91, 21.211], [4.722, 5.013, 17.306], [8.091, 1.224, 18.77], [2.792, 7.568, 20.711], [1.044, 9.962, 22.728], [7.982, 6.496, 19.101], [8.047, 9.967, 22.729], [9.794, 5.041, 20.908], [6.294, 8.819, 22.3], [6.292, 10.295, 20.919], [1.046, 6.156, 21.191], [3.098, 0.308, 13.3], [1.045, 6.575, 14.904], [4.54, 9.966, 22.734], [10.051, 9.78, 17.247], [9.799, 7.569, 20.708], [2.794, 3.574, 22.309], [6.293, 3.577, 22.304], [8.042, 2.281, 22.68], [2.86, 2.079, 18.518], [9.792, 3.575, 22.307], [9.795, 10.295, 20.912], [3.913, 9.374, 15.463], [10.131, 8.164, 15.502], [8.133, 5.316, 17.387], [4.545, 2.279, 22.684], [8.326, 9.204, 15.405], [6.257, 7.71, 18.597], [1.044, 0.909, 21.207], [9.728, 2.34, 18.561], [0.966, 6.472, 19.063], [1.044, 7.52, 22.667], [9.951, 8.03, 18.72], [1.044, 4.718, 22.724], [2.621, 7.531, 18.599], [3.974, 6.77, 14.06], [2.586, 0.294, 17.462], [6.294, 5.042, 20.903], [8.047, 7.526, 22.662], [6.289, 2.321, 20.724], [2.796, 5.039, 20.91], [4.557, 10.26, 17.226], [8.044, 6.159, 21.189], [1.559, 8.341, 16.877], [4.545, 4.723, 22.725], [8.829, 4.033, 18.642], [2.794, 8.817, 22.299], [1.001, 1.57, 19.105], [2.701, 7.578, 15.297], [1.04, 2.276, 22.681], [6.312, 8.966, 16.8], [4.406, 8.77, 18.518], [1.268, 9.076, 14.358], [6.296, 7.572, 20.71], [0.855, 6.811, 12.241], [6.333, 6.298, 17.119], [4.36, 3.54, 18.532], [2.397, 3.009, 16.747], [8.734, 4.634, 15.541], [4.547, 7.525, 22.662], [9.438, 6.985, 16.997], [7.985, 10.269, 17.163], [2.794, 10.293, 20.915], [7.988, 8.984, 18.69], [4.591, 1.02, 18.966], [4.544, 6.158, 21.19], [6.178, 2.528, 15.291], [6.233, 1.023, 16.787], [6.976, 8.444, 15.43], [3.754, 0.136, 14.648], [7.026, 4.014, 13.56], [6.535, 3.756, 16.988], [1.273, 9.797, 17.66], [3.284, 6.42, 16.868], [0.228, 6.546, 13.614], [6.142, 2.388, 18.642], [10.17, 3.244, 13.948], [1.64, 5.729, 10.804], [4.575, 6.303, 19.061], [8.091, 2.01, 15.179], [4.246, 1.386, 12.085], [7.81, 5.786, 14.0], [9.327, 7.026, 14.012]]}, "structure_after_r2SCAN": {"cell_angstrom": [10.5, 10.5, 28.0], "elements": "O O Si O Si O Si O O O O Si O Si O O Si O O O O O O Si O O O O Si O O O Si Si Si O O Si O O Si O Si O O Si Si O O Si O Si Si O Si Si O O O O O O O O O O O Si O O Si Si Hf O O Hf O Hf Hf O O O O O O Hf O Hf O O O O O Hf Hf O Hf Hf O O Hf Hf O O Hf Hf Hf O O Hf O Hf O O O O O O Hf Hf O O O Hf O Hf O O O O O O O O O O O O Hf O O O Hf Hf O Be Be O O Be O Be Mg O Mg O O Mg Mg O", "tags": "1110001100010010101011111100111101111010010011000101000010111001101101012222221122122222112122221221112112112121112222121212112111211111211211211111111111111111", "positions_angstrom": [[6.963, 3.104, 10.811], [3.421, 5.964, 11.135], [0.68, 8.142, 11.343], [10.055, 2.446, 9.062], [4.059, 4.326, 6.112], [10.076, 6.903, 7.904], [5.286, 7.3, 13.344], [5.786, 1.861, 13.158], [9.13, 8.247, 6.026], [6.52, 6.773, 7.867], [8.006, 0.011, 5.958], [5.586, 9.323, 11.19], [5.602, 4.932, 6.046], [1.937, 6.441, 5.804], [1.169, 7.558, 9.876], [5.473, 0.71, 6.695], [4.829, 5.359, 11.314], [7.048, 4.171, 8.099], [7.167, 9.565, 11.595], [9.766, 10.467, 7.81], [8.991, 0.26, 10.204], [5.612, 8.153, 10.026], [4.991, 8.685, 12.581], [0.798, 2.433, 13.162], [4.911, 2.848, 9.132], [9.712, 8.709, 11.596], [3.003, 5.303, 5.266], [2.064, 6.485, 7.43], [1.583, 10.138, 13.122], [4.781, 3.806, 11.949], [4.36, 3.95, 15.34], [6.508, 7.359, 14.422], [3.913, 1.186, 6.539], [8.494, 9.31, 10.741], [6.228, 3.774, 9.457], [4.828, 0.138, 10.789], [1.11, 9.078, 19.027], [9.46, 9.825, 6.32], [5.694, 5.208, 9.958], [7.665, 1.368, 8.152], [1.809, 9.397, 6.062], [8.218, 8.076, 9.696], [6.841, 5.403, 7.044], [6.835, 9.361, 8.071], [1.642, 9.387, 11.691], [0.616, 3.246, 10.026], [6.793, 7.977, 8.926], [0.389, 10.054, 5.537], [3.007, 0.001, 5.829], [3.101, 2.891, 15.295], [3.948, 2.685, 5.82], [3.417, 2.955, 8.491], [1.074, 7.456, 8.265], [0.328, 6.162, 5.499], [9.141, 1.09, 8.826], [9.542, 6.713, 6.377], [10.03, 2.53, 16.549], [3.537, 4.511, 7.593], [2.2, 2.888, 13.928], [4.062, 1.501, 15.309], [2.183, 3.13, 9.492], [3.166, 1.264, 7.984], [1.465, 8.93, 7.625], [0.226, 4.757, 10.093], [5.857, 6.185, 12.302], [2.218, 7.992, 5.3], [0.524, 0.844, 13.31], [6.282, 3.19, 12.332], [8.254, 5.712, 6.264], [0.859, 2.69, 11.576], [6.946, 0.243, 7.201], [9.23, 3.096, 15.263], [9.71, 8.841, 22.229], [2.707, 2.344, 20.66], [7.956, 4.748, 22.656], [7.959, 0.934, 21.14], [9.705, 2.346, 20.657], [4.458, 0.934, 21.144], [4.659, 5.023, 17.244], [8.02, 1.24, 18.698], [2.707, 7.592, 20.644], [0.959, 9.986, 22.661], [7.905, 6.506, 19.034], [7.962, 9.99, 22.662], [9.709, 5.064, 20.841], [6.209, 8.843, 22.233], [6.207, 10.318, 20.851], [0.96, 6.179, 21.124], [3.051, 0.323, 13.24], [1.004, 6.564, 14.867], [4.455, 9.989, 22.666], [9.998, 9.79, 17.18], [9.714, 7.592, 20.641], [2.709, 3.597, 22.242], [6.208, 3.6, 22.237], [7.956, 2.304, 22.613], [2.773, 2.081, 18.442], [9.707, 3.598, 22.239], [9.71, 10.318, 20.845], [3.855, 9.378, 15.391], [10.078, 8.165, 15.439], [8.074, 5.333, 17.318], [4.46, 2.302, 22.617], [8.275, 9.196, 15.345], [6.189, 7.717, 18.531], [0.959, 0.933, 21.139], [9.65, 2.358, 18.501], [0.89, 6.476, 18.992], [0.958, 7.543, 22.599], [9.882, 8.047, 18.659], [0.959, 4.742, 22.657], [2.546, 7.535, 18.528], [3.946, 6.763, 14.012], [2.509, 0.294, 17.392], [6.209, 5.065, 20.836], [7.961, 7.55, 22.595], [6.204, 2.345, 20.657], [2.71, 5.062, 20.843], [4.487, 10.263, 17.157], [7.959, 6.183, 21.122], [1.508, 8.357, 16.806], [4.46, 4.746, 22.658], [8.784, 4.061, 18.563], [2.708, 8.84, 22.232], [0.922, 1.579, 19.038], [2.658, 7.571, 15.235], [0.954, 2.299, 22.614], [6.255, 8.979, 16.745], [4.33, 8.769, 18.437], [1.23, 9.074, 14.285], [6.21, 7.595, 20.643], [0.86, 6.805, 12.224], [6.267, 6.312, 17.06], [4.283, 3.546, 18.456], [2.318, 3.018, 16.679], [8.69, 4.632, 15.487], [4.462, 7.549, 22.595], [9.379, 6.993, 16.935], [7.934, 10.28, 17.096], [2.708, 10.317, 20.848], [7.924, 9.001, 18.627], [4.51, 1.032, 18.892], [4.459, 6.181, 21.122], [6.116, 2.534, 15.247], [6.166, 1.026, 16.725], [6.929, 8.45, 15.392], [3.702, 0.15, 14.589], [6.991, 4.003, 13.527], [6.471, 3.777, 16.925], [1.206, 9.798, 17.587], [3.217, 6.421, 16.802], [0.201, 6.54, 13.578], [6.06, 2.393, 18.575], [10.103, 3.223, 13.889], [1.651, 5.726, 10.793], [4.502, 6.306, 18.992], [8.024, 2.011, 15.128], [4.21, 1.383, 12.018], [7.775, 5.784, 13.914], [9.294, 7.01, 13.948]]}, "run_times": ["melt and quench of 2 cells with the learned potential PET-MAD, 64 runs (160 atoms): 2,148 to 7,943 s each on 4 vCPUs (AMD EPYC, Intel Xeon).", "r²SCAN relaxation, 126 runs (160 atoms): 101 to 791 s each on 16 vCPUs (AMD EPYC, Intel Xeon).", "HSE06 single point, 4 runs (160 atoms): 426 to 880 s each on 16 vCPUs (AMD EPYC, Intel Xeon)."]}